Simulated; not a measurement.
{"film": "fluorosilicate glass (SiOF) with 7% F", "guest": "Al", "charge": "0", "method": "Plane-wave PAW DFT in our DFT code, at Γ, in fixed periodic cells with one added atom of the guest. Many starts were proposed by a learned potential, and r²SCAN found every structure here, with a cutoff of 330 eV, coarse grids and a held total spin. Energies are single points at those structures, with a free spin and the program's search for lower electronic states, in r²SCAN, r²SCAN+rVV10 and PBEsol at 570 eV, and in HSE06 and DD-PBE0 at 510 eV. (The cutoffs are smooth, and the program's warnings quote their upper ends, 10% higher.) Another method may prefer another site, spin or path than r²SCAN's. DD-PBE0 is PBE0 with 1/ε∞ of exact exchange, here 0.48. A full shell with a wide gap was tested for a magnetic state only in r²SCAN. There is no spin–orbit coupling, and no thermal or zero-point term. A cell's highest filled and lowest empty Kohn–Sham levels are given where they lie at the guest, shifted for its images, which can put them outside the gap.", "cells": "The film is modelled by 5 periodic cells, with no surface, which were chosen from 12 for a low energy and a wide gap. Each was built from chosen groups, with no dangling bond, by Wooten, Winer and Weaire's bond switching on our own rough springs, at a chosen 2.1 g/cm³, so its chemistry is assumed, and a deposited film has more defects. The learned potential PET-MAD-S 1.6 then relaxed each, with or without a brief anneal, and kept whichever of 50 or more local disturbances lowered it, and r²SCAN+rVV10 relaxed it to zero stress. This record uses 3 of them.", "check_against_measurements": "This film and charge haven't been checked. In the method's main check, which it missed, singly charged ions' barriers in SiO₂ and As₂Se₃ were about a quarter too low. Six looser comparisons were from 56% too low to 31% too high, and four disputed or doubtful measurements were missed by factors of 2 to 9.", "known_errors": "Cells' barriers scatter by a median 21% of their mean. A missed chain leaves a barrier too high, and a missed site too low. Searched twice as hard from another seed, 11 barriers under 2.8 eV moved by a mean of 7% (37% at worst). Higher ones are usually too high: 11 moved by a mean of 12% (39% at worst), mostly downwards. The RPA, at r²SCAN's structures, differed from 113 full shells' barriers by a mean of 4%, and VASP's r²SCAN from 14 barriers by 1%. In cells four times as large, 9 barriers at charge +1 moved by a mean of 1.4%, and 3 other saddles weren't found again. Real films have rarer and deeper traps, and other defects, than a few small cells do.", "film_alone": {"atoms_in_a_cell": {"Si": 36, "F": 8, "O": 68}, "density_g_per_cm3": 2.2, "r²SCAN_permittivity_at_Γ_as_a_median_of_three_cells": {"static": 3.58, "optical": 2.07}, "gap_at_Γ_eV": {"r²SCAN": 6.57, "r²SCAN+rVV10": 6.45, "PBEsol": 5.86, "HSE06": 7.68, "DD-PBE0": 10.86}}, "definitions": "A cell's barrier is the highest top on the lowest chain of hops found that takes the guest from its lowest site to a site at least 10 Å away, and counts from the lowest site. The search, in r²SCAN, pulled the guest from the low sites in many directions, ran elastic bands between some of them, converged the saddles that mattered, and relaxed to both sides of each. The other methods were run only at the first site and r²SCAN's one or two highest tops, so they can miss their own highest. It's that atom's own barrier, with no field and no other defect. The charge is the whole cell's, and the barrier has no correction for its images. The film's strain energy is that of its atoms as they stand, with the guest taken away, over the untouched film. Its lasting change compares the last site with the first, each emptied and relaxed. Two of the film's atoms count as bonded up to 0.33 Å over their covalent radii's sum, unless both are Si, Ge, B or P and they share two or more N, O or C neighbours. A bond is listed as broken or made only if their distance also changes by over 0.5 Å, and a metal's contacts with metals, Si or Ge aren't listed.", "this_charge's_mean_energy_over_the_stablest_at_mid-gap_eV": {"r²SCAN": 0.72, "HSE06": 1.14}, "mean_barrier_eV": {"r²SCAN": 2.71, "r²SCAN+rVV10": 2.68, "PBEsol": 2.3, "HSE06": 2.63, "DD-PBE0": 2.72}, "methods_spread_percent_of_r²SCAN's": 15, "methods_agree_on_the_cells'_order": false, "rates": {"about": "log₁₀ of the rate a second of such a move, from each method's mean barrier, with an assumed prefactor of 10¹³ a second, no field, and the film and the charge unchanged. An error of 0.2 eV is 1.5 powers of ten at 400 °C.", "100 °C": {"r²SCAN": -23.6, "r²SCAN+rVV10": -23.2, "PBEsol": -18.1, "HSE06": -22.5, "DD-PBE0": -23.7, "r²SCAN's_slowest_and_fastest_cells": [-29.0, -20.6]}, "400 °C": {"r²SCAN": -7.3, "r²SCAN+rVV10": -7.1, "PBEsol": -4.2, "HSE06": -6.7, "DD-PBE0": -7.4, "r²SCAN's_slowest_and_fastest_cells": [-10.3, -5.7]}}, "by_cell": {"cell 1": {"search": "10 paths that a learned potential proposed, 370 pulls and 25 bands met 205 sites and 50 converged saddles, in 17,175 force calls, of which the last 4,217 gained little or nothing.", "barrier_eV": {"r²SCAN": 2.49, "r²SCAN+rVV10": 2.44, "PBEsol": 2.12, "HSE06": 2.47, "DD-PBE0": 2.66}, "r²SCAN": {"lowest_site": {"film's_bonds_changed": {"broken": {"Si–O": 2}}, "neighbours_Å": "O 1.68, O 1.69, O 1.80, O 1.84", "guest's_Bader_charge_e": 2.6, "cell's_moment_μB": 1.0, "guest's_Hirshfeld_moment_μB": 0.02, "highest_filled_level": {"over_the_film's_valence_edge_eV": 4.32, "share_on_the_guest": 0.0}, "lowest_empty_level": {"over_the_film's_valence_edge_eV": 6.39, "share_on_the_guest": 0.0}, "film's_strain_energy_eV": 12.33, "atoms_within_3.6_Å_of_the_guest_xyz": "O 1.53 0.17 -0.68; O -0.33 0.72 1.49; O -0.56 -1.71 -0.03; O -1.29 0.29 -1.27; Si -2.17 -1.37 -1.02; Si -1.08 1.32 -2.55; Si -0.95 1.99 2.21; O 0.01 2.38 -2.04; Si -0.30 -3.03 0.92; Si 2.89 0.90 -1.04; O 1.25 -3.00 1.37; O -1.51 3.00 1.07; F 2.59 0.30 2.42"}, "highest_top": {"distance_from_the_lowest_site_Å": 2.9, "film's_bonds_changed_since_then": {"made": {"Si–O": 2}}, "neighbours_Å": "O 1.85, O 2.20", "guest's_Bader_charge_e": 1.04, "cell's_moment_μB": 1.0, "guest's_Hirshfeld_moment_μB": 0.03, "film's_strain_energy_eV": 3.88}, "hops": [{"top_eV": 2.05, "neighbours_at_the_top_Å": "O 1.70, O 1.78", "next_site_eV": 1.05, "neighbours_there_Å": "O 1.71, O 1.83, O 1.89", "guest_moves_Å": 1.9, "film's_largest_move_Å": 1.8, "lesser_sites_passed": 1}, {"top_eV": 2.49, "neighbours_at_the_top_Å": "O 1.85, O 2.20", "next_site_eV": 1.25, "neighbours_there_Å": "O 1.72, Si 2.45", "guest_moves_Å": 2.0, "film's_largest_move_Å": 1.5, "lesser_sites_passed": 2}, {"top_eV": 2.08, "neighbours_at_the_top_Å": "O 1.89", "next_site_eV": 1.39, "neighbours_there_Å": "none (the nearest is F at 2.81)", "guest_moves_Å": 3.0, "film's_largest_move_Å": 1.5, "lesser_sites_passed": 1}, {"top_eV": 2.04, "neighbours_at_the_top_Å": "none (the nearest is O at 2.60)", "next_site_eV": 1.44, "neighbours_there_Å": "none (the nearest is O at 2.69)", "guest_moves_Å": 7.6, "film's_largest_move_Å": 0.3, "lesser_sites_passed": 1}, {"top_eV": 2.18, "neighbours_at_the_top_Å": "O 1.93, Si 2.46", "next_site_eV": 1.46, "neighbours_there_Å": "O 1.74, O 2.15, Si 2.39", "guest_moves_Å": 3.0, "film's_largest_move_Å": 1.5}, {"top_eV": 2.24, "neighbours_at_the_top_Å": "O 1.75, Si 2.36", "next_site_eV": 2.17, "neighbours_there_Å": "O 1.76, O 2.17, Si 2.37", "guest_moves_Å": 2.4, "film's_largest_move_Å": 1.1}], "film's_bonds_changed_at_the_end": {"broken": {"Si–O": 1}, "made": {"Si–O": 2}}, "lasting_change_in_the_film_eV": 0.0}}, "cell 2": {"search": "8 paths that a learned potential proposed, 184 pulls and 25 bands met 172 sites and 45 converged saddles, in 12,692 force calls, of which the last 3,726 gained little or nothing.", "barrier_eV": {"r²SCAN": 2.52, "r²SCAN+rVV10": 2.48, "PBEsol": 2.18, "HSE06": 2.35, "DD-PBE0": 2.28}, "r²SCAN": {"lowest_site": {"film's_bonds_changed": {"broken": {"Si–O": 2}}, "neighbours_Å": "O 1.69, O 1.70, O 1.83, O 1.83", "guest's_Bader_charge_e": 2.6, "cell's_moment_μB": 1.0, "guest's_Hirshfeld_moment_μB": 0.02, "highest_filled_level": {"over_the_film's_valence_edge_eV": 4.25, "share_on_the_guest": 0.0}, "lowest_empty_level": {"over_the_film's_valence_edge_eV": 6.29, "share_on_the_guest": 0.0}, "film's_strain_energy_eV": 12.34, "atoms_within_3.6_Å_of_the_guest_xyz": "O 1.61 0.39 -0.33; O -0.96 -0.55 -1.28; O -0.13 -1.05 1.49; O -0.99 1.17 1.01; Si -1.25 0.06 2.53; Si -0.24 -2.68 1.63; Si -1.90 -0.43 -2.57; Si 3.16 0.70 -0.48; Si -2.17 2.31 0.85; O -1.26 -3.14 0.49"}, "highest_top": {"distance_from_the_lowest_site_Å": 5.5, "film's_bonds_changed_since_then": {"made": {"Si–O": 2}}, "neighbours_Å": "F 2.09", "guest's_Bader_charge_e": 0.33, "cell's_moment_μB": 1.0, "guest's_Hirshfeld_moment_μB": 0.63, "highest_filled_level": {"over_the_film's_valence_edge_eV": 5.93, "share_on_the_guest": 0.59}, "film's_strain_energy_eV": 0.6, "atoms_within_3.6_Å_of_the_guest_xyz": "F 1.87 -0.15 0.92; O 0.05 0.80 -2.45; O -0.94 -0.57 2.39; O -2.59 0.91 0.80; Si -2.11 0.55 2.29; Si -1.39 0.17 -2.87; O -2.54 0.75 -1.89; Si 2.28 -1.32 1.95; O -1.37 -1.43 -2.82; Si -3.00 1.61 -0.60; F 1.60 -2.26 -2.07; O 2.61 1.26 -1.91; O 1.05 -2.13 2.59"}, "hops": [{"top_eV": 0.87, "neighbours_at_the_top_Å": "O 1.69, O 1.69, O 1.82, O 2.40", "next_site_eV": 0.32, "neighbours_there_Å": "O 1.68, O 1.69, Si 2.46", "guest_moves_Å": 0.6, "film's_largest_move_Å": 1.4, "lesser_sites_passed": 1}, {"top_eV": 0.88, "neighbours_at_the_top_Å": "O 1.68, O 1.69, Si 2.33", "next_site_eV": 0.54, "neighbours_there_Å": "O 1.67, O 1.69, Si 2.46", "guest_moves_Å": 0.4, "film's_largest_move_Å": 1.2}, {"top_eV": 1.57, "neighbours_at_the_top_Å": "O 1.72, O 1.88, Si 2.38", "next_site_eV": 0.87, "neighbours_there_Å": "O 1.70, Si 2.46", "guest_moves_Å": 2.1, "film's_largest_move_Å": 2.1}, {"top_eV": 1.81, "top_is": "the highest point of a pull or a band, as no saddle converged", "neighbours_at_the_top_Å": "O 1.90, Si 2.51", "next_site_eV": 1.4, "neighbours_there_Å": "none (the nearest is O at 2.71)", "guest_moves_Å": 1.0, "film's_largest_move_Å": 1.5, "lesser_sites_passed": 1}, {"top_eV": 2.52, "neighbours_at_the_top_Å": "F 2.09", "next_site_eV": 1.25, "neighbours_there_Å": "none (the nearest is O at 2.68)", "guest_moves_Å": 6.6, "film's_largest_move_Å": 0.3}, {"top_eV": 1.54, "top_is": "a site with next to no barrier beside it", "neighbours_at_the_top_Å": "none (the nearest is O at 2.94)", "next_site_eV": 1.54, "neighbours_there_Å": "none (the nearest is O at 2.94)", "guest_moves_Å": 2.9, "film's_largest_move_Å": 0.2}], "film's_bonds_changed_at_the_end": {"made": {"Si–O": 2}}, "lasting_change_in_the_film_eV": 0.0}}, "cell 3": {"search": "9 paths that a learned potential proposed, 586 pulls (33 of them drawing together atoms of the film that had lost a bond) and 43 bands met 263 sites and 46 converged saddles, in 26,684 force calls, of which the last 7,600 gained little or nothing.", "barrier_eV": {"PBEsol": 2.59, "HSE06": 3.05, "DD-PBE0": 3.23}, "r²SCAN": {"lowest_site": {"film's_bonds_changed": {"broken": {"Si–O": 2}}, "neighbours_Å": "O 1.68, O 1.70, O 1.81, O 1.83", "guest's_Bader_charge_e": 2.59, "cell's_moment_μB": 1.0, "guest's_Hirshfeld_moment_μB": 0.02, "highest_filled_level": {"over_the_film's_valence_edge_eV": 4.32, "share_on_the_guest": 0.0}, "lowest_empty_level": {"over_the_film's_valence_edge_eV": 6.34, "share_on_the_guest": 0.0}, "film's_strain_energy_eV": 11.98, "atoms_within_3.6_Å_of_the_guest_xyz": "O 0.08 0.80 -1.47; O 1.54 -0.14 0.72; O -1.11 -1.43 -0.08; O -1.27 0.64 1.15; Si -2.53 -0.79 0.95; Si 1.83 -0.05 2.28; O 0.97 -2.71 -0.74; Si -0.63 -2.86 -0.77; O 0.55 -0.74 3.01; Si -1.41 2.09 1.90; Si -0.42 1.90 -2.49; O -0.78 3.15 0.85"}, "highest_top": {"distance_from_the_lowest_site_Å": 2.2, "film's_bonds_changed_since_then": {"broken": {"Si–O": 1}, "made": {"Si–O": 1}}, "neighbours_Å": "O 1.74, O 1.90, O 1.95, O 2.02", "guest's_Bader_charge_e": 1.89, "cell's_moment_μB": 1.0, "guest's_Hirshfeld_moment_μB": 0.57, "highest_filled_level": {"over_the_film's_valence_edge_eV": 3.86, "share_on_the_guest": 0.56}, "lowest_empty_level": {"over_the_film's_valence_edge_eV": 5.96, "share_on_the_guest": 0.35}, "film's_strain_energy_eV": 10.42, "atoms_within_3.6_Å_of_the_guest_xyz": "O -0.90 1.43 0.42; O 1.32 1.02 -0.91; O -0.42 -0.47 -1.84; O 1.55 0.12 1.30; Si 2.43 1.07 0.22; Si -0.46 1.24 -2.35; Si 1.12 -0.41 2.78; Si 0.32 -1.87 -2.38; O -0.47 -0.33 3.03; Si -0.57 2.97 0.66; O 1.91 -1.67 -2.23; O -0.09 -3.13 -1.45"}, "hops": [{"neighbours_at_the_top_Å": "O 1.74, O 1.90, O 1.95, O 2.02", "next_site_eV": 1.41, "neighbours_there_Å": "none (the nearest is O at 2.95)", "guest_moves_Å": 4.4, "film's_largest_move_Å": 2.5, "lesser_sites_passed": 5}, {"top_eV": 2.49, "neighbours_at_the_top_Å": "O 2.09, F 2.32", "next_site_eV": 1.58, "neighbours_there_Å": "O 1.73", "guest_moves_Å": 1.0, "film's_largest_move_Å": 1.3, "lesser_sites_passed": 1}, {"top_eV": 2.64, "neighbours_at_the_top_Å": "O 1.89, O 2.34", "next_site_eV": 0.95, "neighbours_there_Å": "O 1.72, Si 2.48", "guest_moves_Å": 3.5, "film's_largest_move_Å": 2.0, "lesser_sites_passed": 2}, {"top_eV": 2.38, "neighbours_at_the_top_Å": "O 1.70, O 1.73", "next_site_eV": 1.2, "neighbours_there_Å": "O 1.70, O 1.90, O 1.90", "guest_moves_Å": 2.9, "film's_largest_move_Å": 2.0, "lesser_sites_passed": 2}, {"top_eV": 2.32, "neighbours_at_the_top_Å": "O 1.72, O 1.75, O 1.98", "next_site_eV": 1.29, "neighbours_there_Å": "O 1.71, O 1.86, O 1.92", "guest_moves_Å": 2.2, "film's_largest_move_Å": 2.8, "lesser_sites_passed": 2}, {"top_eV": 2.41, "top_is": "the highest point of a pull or a band, as no saddle converged", "neighbours_at_the_top_Å": "O 1.75", "next_site_eV": 1.62, "neighbours_there_Å": "none (the nearest is O at 2.78)", "guest_moves_Å": 3.4, "film's_largest_move_Å": 1.9, "lesser_sites_passed": 1}], "film's_bonds_changed_at_the_end": {"made": {"Si–O": 2}}, "lasting_change_in_the_film_eV": 0.0}}}, "doubts": ["Some of these results are doubtful; see the notes after them."], "notes_on_the_results": {"doubts": ["At the highest top in cell 1, in r²SCAN, r²SCAN+rVV10, PBEsol and HSE06, an electron lies in the film, away from the guest.", "At the highest top in cell 1, in DD-PBE0, much of the spin lies in the film, away from the guest."]}, "run_times": ["further relaxations at one charge, in r²SCAN at the searches' cutoff, in our DFT code, 3 runs (113 atoms): 131 to 145 s each on one H200.", "a stretch of the search for hops, in r²SCAN at the searches' cutoff, in our DFT code, 7 runs (113 atoms): 1,048 to 3,117 s each on one H200.", "searches for saddles and their ends with a learned potential, and not DFT, 6 runs (113 atoms): 440 to 673 s each on one shared H100.", "saddles from proposed paths, in r²SCAN at the searches' cutoff, in our DFT code, 3 runs (113 atoms): 378 to 472 s each on one H200.", "single points in r²SCAN, with the search for lower states, in our DFT code, 9 runs (112 to 113 atoms): 323 to 756 s each on 8 vCPUs (AMD EPYC, Intel Xeon).", "single points in r²SCAN, then r²SCAN+rVV10, then PBEsol, with the search for lower states, in our DFT code, 6 runs (113 atoms): 126 to 424 s each on 8 vCPUs (AMD EPYC, Intel Xeon).", "single points in HSE06, then DD-PBE0, with the search for lower states, in our DFT code, 6 runs (113 atoms): 22 to 38 s each on one H200.", "relaxations of the film with the guest taken out, in r²SCAN at the searches' cutoff, in our DFT code, 3 runs (112 atoms): 253 to 357 s each on 4 vCPUs (AMD EPYC).", "bands that could complete a lower chain, in r²SCAN at the searches' cutoff, in our DFT code, 2 runs (113 atoms): 40 to 140 s each on one H100."]}